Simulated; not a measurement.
{"defect": "interstitial O", "place": "8.6 Å into the In₀.₅Ga₀.₅As from interface 1, the upper As-terminated (001) face of In₀.₅Ga₀.₅As under Al₂O₃", "stack": "Al₂O₃ on As-terminated In₀.₅Ga₀.₅As(001)", "series": ["interstitial O in a stack of Al₂O₃ on As-terminated In₀.₅Ga₀.₅As(001), by its depth at interface 1, the upper As-terminated (001) face of In₀.₅Ga₀.₅As under Al₂O₃"], "model": "The clean cell has 247 atoms and is 11.8 × 11.7 Å in the plane. It repeats 20 Å of In₀.₅Ga₀.₅As and 12 Å of amorphous Al₂O₃, with no vacuum. The cell is a periodic stack of 20 Å of In₀.₅Ga₀.₅As(001), at its own r²SCAN lattice in the plane, and 12 Å of amorphous Al₂O₃, of about 3.2 g/cm³. The alloy is ordered, with In and Ga in alternate planes that are normal to the interface. The channel's two faces have 13 As–Al and 4 As–H bonds, and 4 As–As between their own atoms. The film has just enough oxygen to close every shell. The learned potentials NEP89 and PET-MAD melted the film and cooled it over about 110 ps, with restraints that kept the faces' chosen bonds, the layers and a small dipole, and kept it from crystallising. It was chosen from several such quenches for a clean gap and a weak field in the channel, in r²SCAN. r²SCAN made and undid 12 defects in it, to let it settle, and relaxed its atoms and its period. A real interface has many local structures, and this is only one model. Its faces' As was allowed to bond to the film's metal but not to O, which sets a large dipole. Seven As atoms there are threefold. In HSE06 the film's bands, and probably its defects' levels with them, lie 1.7 eV lower against the channel than on a cation-terminated (001) face, and the barrier for electrons is 1.1 eV in place of 2.8. Measured barriers are nearer the latter.", "method": "Plane-wave PAW DFT in our DFT code, with waves that fade out about a cutoff of 510 eV and end at 561, the one k-point (¼, ¼, ¼) and 0.01 eV of Gaussian smearing. The meta-GGA r²SCAN and the screened hybrid HSE06 each relaxed all the atoms, at a fixed lattice. The learned potential PET-MAD, which knows no charge, relaxed 78 starts near this site and proposed 32 forms. Rough neutral single points, and then the relaxed states' orbitals, suggested which charges could be stable with the Fermi level between about -0.3 and 1.1 eV on HSE06's scale below. No charge past ±4 was tried, nor past ±2 in a cell that differs from the clean one only by an O atom or an added H. r²SCAN relaxed the likeliest forms, and some that were built by rule, with the charge +2, +1, 0, −1 or −2. In each charge that it held, it also relaxed any new form among the lowest two that another learned potential found from those forms and 32 or more distortions. That search had two rounds, whose starts and forms are counted together, repeats included. The second had more and other distortions, and handed up to twice as many forms to r²SCAN. HSE06 relaxed the lowest of them and further starts, with the charge +1, 0, −1 or −2. Each charge's lowest state was then solved again, in every functional, with a free spin and a search for lower electronic states. A charge counts only if it stays at the defect. Its periodic images are removed by this study's own solution of Komsa and Pasquarello's model, with a Gaussian charge and a fitted dipole between layers of calculated permittivity, lined up at the far atoms. As a check, HSE06 relaxed each state again in a cell of twice the area, without that search. A layer's band edges are calculated apart, in the same functional on a k-mesh, and lined up by the potential at its inner atoms. They are the bulk material's, and lack a thin layer's confinement, though a monolayer's are those of the lone sheet. A crystal's have r²SCAN's shift from spin–orbit coupling, which nothing else has, and a glass's lie in the tails of its bands. No energy has vibrations or temperature.", "known_errors": "Against 10 measured levels of dangling bonds at Si and SiC under SiO₂, HSE06 was 0.58 eV off on average (28% of the gap). That failed our check, as it did no better between like cases than predicting no change. On Si its +1/0 levels were on average 0.31 eV too low (28%), and its 0/−1 levels 0.13 eV too high (12%). On SiC those of a C adatom over a second-layer C, which may not be the measured centre, were 2.01 eV too high (62%). Against 46 measured levels of main-group defects in bulk crystals, placed in the middle of such stacks' channels, HSE06 gave a value for 43, and was 0.13 eV off on average (7% of the gap). That missed our marks, but beat predicting no change between like cases. Against 24 measured levels of transition metals placed likewise, HSE06 was 0.18 eV off on average (13% of the gap). That passed our check. Against 9 measured levels in insulators, which are less surely assigned, HSE06 gave a value for 7, and was 0.54 eV off on average (8% of the insulator's calculated gap), mostly too low. That missed our marks, but beat predicting no change between like cases. Against 36 measured valence offsets at insulators, HSE06 was 0.73 eV off on average (36% of their size), mostly too low. That missed our marks, but beat predicting no change between like cases. HSE06's isotropic hyperfine couplings were a median of 22% from 9 measured ones. That missed our marks, but beat predicting no change between like cases. This stack's HSE06 barrier for holes from In₀.₅Ga₀.₅As into amorphous Al₂O₃, as a mean over its interfaces, is 1.17 eV (44%) over one laboratory's measurement. This stack's HSE06 barrier for electrons from the valence edge of In₀.₅Ga₀.₅As into amorphous Al₂O₃, as a mean over its interfaces, is 1.76 eV (52%) under the median of 2 laboratories' measurements. A 4×4 k-mesh moved r²SCAN's formation energies of seven defects by up to 0.03 eV (about 1%) in a stack on Si that is 12 Å wide, and a Si vacancy's by 0.18 eV (about 5%) in one of 11 Å. The search for forms had one round unless the method says two, and it can miss a lower one, above all in a glass. After one round, a harder search put some charge over 0.1 eV lower in r²SCAN in 18 of 70 random defects, by 0.55 eV on average (19% of those formation energies) and up to 1.3. After two, a third round did so in 8 of 50 others, by 0.47 eV on average (23% of those formation energies) and up to 1.0. A state with fewer than two unpaired electrons had our DFT code's light search for lower electronic states, and its standard one lowered none of 180 such states. In 139 defects, VASP's r²SCAN levels on the same structures differed by 0.02 eV on average (0.8% of the first layer's HSE06 gap).", "notes": ["In charge −2 it lies 9.7 Å into the In₀.₅Ga₀.₅As from interface 1, the upper As-terminated (001) face of In₀.₅Ga₀.₅As under Al₂O₃.", "At a level outside the gap of In₀.₅Ga₀.₅As, one of the two charges would in time give its carrier to those bands. It stays at the defect here, since this thin cell's gap is wider or its own atoms hold it."], "conventions": "Edges, levels and orbitals count from each functional's own valence edge of In₀.₅Ga₀.₅As, where that layer comes nearest to the defect. A formation energy has the Fermi level there, and exchanges atoms with O₂ molecules. Atoms keep their numbers in the clean stack. The near atoms' places count from the defect's centre, with z across the layers. Each is at its periodic image nearest that, so a bond may cross the cell's edge. An IAO charge is an atom's charge in our DFT code's intrinsic atomic orbitals. A distortion includes any shift of whole layers against each other, which so small a cell can exaggerate.", "band_edges_eV": {"HSE06": {"In₀.₅Ga₀.₅As": {"valence": 0.0, "conduction": 0.52}, "amorphous Al₂O₃": {"valence": -4.06, "conduction": 1.38}}, "HISS": {"In₀.₅Ga₀.₅As": {"valence": 0.0, "conduction": 0.84}, "amorphous Al₂O₃": {"valence": -4.65, "conduction": 1.85}}, "TASK": {"In₀.₅Ga₀.₅As": {"valence": 0.0, "conduction": 0.83}, "amorphous Al₂O₃": {"valence": -3.76, "conduction": 2.35}}, "r²SCAN": {"In₀.₅Ga₀.₅As": {"valence": 0.0, "conduction": 0.19}, "amorphous Al₂O₃": {"valence": -3.41, "conduction": 0.96}}, "G₀W₀ from HSE06, in the bulk crystal, on HSE06's scale, with no like correction to the defect's levels": {"known_error": "G₀W₀'s edges aren't shown to be better than the hybrids'. It has no vertex terms or vibrations, its gap of Si is 1.41 eV, or 26% over the 1.12 measured at room temperature, and a start from r²SCAN made seven crystals' gaps 6 to 15% narrower.", "In₀.₅Ga₀.₅As": {"valence": -0.53, "conduction": 0.14}}}, "lowest held charges as the Fermi level rises through the gap of In₀.₅Ga₀.₅As": {"HSE06": ["0"], "HISS": ["0"], "TASK": ["0"], "r²SCAN": ["0"]}, "charge_transition_levels": [{"charges": "0/−2", "eV": {"HSE06": 1.1, "HISS": 1.34, "TASK": 1.01, "r²SCAN": 0.78}, "against In₀.₅Ga₀.₅As": {"over the conduction edge": ["HSE06", "HISS", "TASK", "r²SCAN"]}, "in_HSE06": {"both_charges_can_be_the_lowest": true, "mass_weighted_distortion_angstrom_root_u": 16.8, "note": "The two charges differ in their bonds, so the distortion and any relaxation energy include that rebonding, which may have a barrier.", "from the edges of In₀.₅Ga₀.₅As, eV": {"over_valence": 1.1, "under_conduction": -0.58}, "from the edges of amorphous Al₂O₃, eV": {"over_valence": 5.15, "under_conduction": 0.28}, "eV in a cell of twice the area": 1.07}}], "charge_states": [{"charge": "0", "in_HSE06": {"net_spin_moment_mu_B": 0, "atoms": [{"atom": "O248", "bonds_angstrom": {"As51": 1.752, "Ga60": 1.816}, "bond_angles_degrees": [143.9], "iao_charge": -0.82}, {"atom": "As51", "bonds_angstrom": {"O248": 1.752, "Ga42": 2.462, "In57": 2.598, "In43": 2.615}, "bond_angles_degrees": [84.8, 105.2, 114.0, 114.1, 116.1, 117.8], "iao_charge": 0.41, "iao_charge_in_the_clean_stack": -0.17}, {"atom": "Ga60", "bonds_angstrom": {"O248": 1.816, "As52": 2.451, "As68": 2.465, "As67": 2.465}, "bond_angles_degrees": [96.9, 97.2, 113.4, 115.1, 115.1, 116.9], "iao_charge": 0.39, "iao_charge_in_the_clean_stack": 0.11}], "new_bonds_angstrom": {"As51–O248": 1.75, "Ga60–O248": 1.82}, "broken_bonds_angstrom": {"As51–Ga60": 3.39}, "largest_move_of_a_host_atom_angstrom": {"within 5 Å": 0.54, "beyond": 0.17}, "included_correction_for_periodic_images_eV": 0.0, "near_atoms_angstrom": {"O248": [0.0, 0.0, 0.0], "As51": [-0.62, 0.83, -1.41], "Ga60": [1.24, -1.2, 0.57], "In57": [-2.05, 2.17, 0.3], "As68": [2.61, 0.38, 1.87], "As67": [-0.29, -2.61, 1.9], "In43": [-1.97, -0.98, -2.73], "Ga42": [1.08, 2.06, -2.69], "As52": [2.45, -2.45, -1.16], "Ga74": [1.12, 1.91, 3.07], "In75": [-1.83, -0.98, 3.25], "As65": [-0.3, 3.47, 1.75], "As72": [-3.43, 0.53, 1.8], "As50": [2.47, 3.42, -1.12], "In59": [-1.89, -3.92, 0.33], "As56": [-3.48, -2.42, -1.14], "In61": [4.07, 1.97, 0.39]}}, "change of HSE06's formation energy in a cell of twice the area, eV": 0.11, "higher_forms_without_the_electronic_search": {"r²SCAN": [{"eV_higher": 0.05, "net_spin_moment_mu_B": 0, "new_bonds_angstrom": {"As51–O248": 1.76, "Ga60–O248": 1.82}, "broken_bonds_angstrom": {"As51–Ga60": 3.41}}, {"eV_higher": 0.11, "net_spin_moment_mu_B": 0, "new_bonds_angstrom": {"As36–O248": 1.77, "Ga42–O248": 1.82}, "broken_bonds_angstrom": {"As36–Ga42": 3.38}}, {"net_spin_moment_mu_B": 0, "new_bonds_angstrom": {"Ga42–O248": 1.82, "As51–O248": 1.76}, "broken_bonds_angstrom": {"Ga42–As51": 3.35}}, {"net_spin_moment_mu_B": 0, "new_bonds_angstrom": {"In43–O248": 2.04, "As51–O248": 1.74}, "broken_bonds_angstrom": {"In43–As51": 3.5}}, {"eV_higher": 0.93, "net_spin_moment_mu_B": 0, "new_bonds_angstrom": {"In43–O248": 2.19, "As51–O248": 1.87, "Ga60–O248": 1.94}, "broken_bonds_angstrom": {"In43–As51": 3.39, "As51–Ga60": 2.86}}, {"eV_higher": 1.4, "net_spin_moment_mu_B": 0, "new_bonds_angstrom": {"As33–As51": 2.51, "In43–O248": 2.28, "In57–O248": 2.29, "Ga60–O248": 1.85}, "broken_bonds_angstrom": {"As33–Ga42": 3.21, "As51–Ga60": 4.13}}]}}, {"charge": "−2", "in_HSE06": {"net_spin_moment_mu_B": 0, "atoms": [{"atom": "O248", "bonds_angstrom": {"Ga44": 1.944, "Ga60": 1.964, "In43": 2.334, "In59": 2.343}, "bond_angles_degrees": [107.7, 108.8, 109.0, 109.5, 110.7, 111.1], "iao_charge": -0.83}, {"atom": "As34", "bonds_angstrom": {"Ga26": 2.435, "In45": 2.586, "In31": 2.588}, "bond_angles_degrees": [101.2, 104.5, 106.1], "iao_charge": -0.24, "iao_charge_in_the_clean_stack": -0.17}, {"atom": "Ga44", "bonds_angstrom": {"O248": 1.944, "As52": 2.442, "As35": 2.459, "As49": 2.47}, "bond_angles_degrees": [86.6, 87.8, 88.3, 116.9, 118.7, 123.9], "iao_charge": 0.3, "iao_charge_in_the_clean_stack": 0.1}, {"atom": "Ga60", "bonds_angstrom": {"O248": 1.964, "As52": 2.463, "As51": 2.5, "As67": 2.513}, "bond_angles_degrees": [85.0, 85.6, 85.6, 116.5, 118.2, 123.4], "iao_charge": 0.3, "iao_charge_in_the_clean_stack": 0.11}, {"atom": "As68", "bonds_angstrom": {"Ga74": 2.433, "In61": 2.61, "In79": 2.626}, "bond_angles_degrees": [100.7, 101.6, 105.5], "iao_charge": -0.21, "iao_charge_in_the_clean_stack": -0.17}], "new_bonds_angstrom": {"In43–O248": 2.33, "Ga44–O248": 1.94, "In59–O248": 2.34, "Ga60–O248": 1.96}, "broken_bonds_angstrom": {"As34–Ga44": 3.06, "Ga60–As68": 2.84}, "largest_move_of_a_host_atom_angstrom": {"within 5 Å": 0.7, "beyond": 0.13}, "included_correction_for_periodic_images_eV": 0.15, "near_atoms_angstrom": {"As51": [-0.31, 0.65, -1.15], "Ga60": [0.73, -1.3, 0.03], "O248": [-0.44, -2.41, -1.1], "In57": [-1.9, 2.04, 0.34], "As68": [2.36, 0.34, 1.68], "As67": [-0.36, -2.5, 1.95], "In43": [-1.77, -1.07, -2.48], "Ga42": [1.07, 2.03, -2.62], "As52": [2.59, -2.42, -1.13], "Ga74": [1.14, 1.93, 3.07], "As72": [-3.46, 0.53, 1.82], "As65": [-0.3, 3.5, 1.82], "In75": [-1.9, -0.95, 3.34], "In59": [-1.81, -3.79, 0.2], "Ga44": [0.7, -3.52, -2.22], "As50": [2.5, 3.43, -1.13], "In61": [4.0, 1.93, 0.44], "As56": [-3.6, -2.42, -1.14], "As35": [-0.26, -2.4, -4.19], "In79": [3.98, -0.92, 3.32], "As49": [-0.31, -5.49, -1.12], "In45": [4.01, 4.93, -2.66], "As34": [2.35, -5.37, -4.02], "Ga26": [1.23, 4.86, -5.56], "In31": [3.96, -4.0, -5.51]}}, "change of HSE06's formation energy in a cell of twice the area, eV": 0.06}], "to_add_to_HSE06's_formation_energies_eV": {"with O from amorphous Al₂O₃ that is in equilibrium with the element Al": 5.0}, "charges_tried_and_not_held": {"HSE06": {"+1": "the charge or a change of bonds went elsewhere in the stack", "−1": "a hole lay in the stack's own filled states, wholly or in part"}, "r²SCAN": {"+1": "the charge or a change of bonds went elsewhere in the stack", "−1": "a hole lay in the stack's own filled states, wholly or in part"}}, "agreement_of_the_functionals": {"formation_energies_of_one_sign": "2 of 2"}, "run_times": ["r²SCAN relaxation in our DFT code, 27 runs (247 to 248 atoms): 162 to 1,194 s each on 16 vCPUs (AMD EPYC, Intel Xeon).", "search of the defect's forms with the learned potential PET-MAD, 2 runs (248 atoms): 359 to 364 s each on 16 vCPUs (AMD EPYC).", "r²SCAN single point with a search for lower states in our DFT code, 3 runs (247 to 248 atoms): 108 to 152 s each on 32 vCPUs (AMD EPYC).", "r²SCAN rough single points on the proposed forms in our DFT code, 6 runs (248 atoms): 191 to 579 s each on 16 vCPUs (AMD EPYC, AMD EPYC 9755, Intel Xeon, Intel Xeon 6975P-C, Intel Xeon Platinum 8488C).", "relaxations with a learned potential, and not DFT, 4 runs (248 atoms): 5 to 12 s each on one shared H100.", "HSE06 relaxation in our DFT code (247 atoms): 280 s on 32 vCPUs (AMD EPYC).", "HSE06 single point with a search for lower states in our DFT code (247 atoms): 54 s on one H200.", "HSE06 relaxation in our DFT code, 6 runs (248 to 495 atoms): 22 to 92 s each on one H100.", "HSE06 single point with a search for lower states in our DFT code, 2 runs (248 atoms): 54 to 57 s each on one H100.", "HISS single point with a search for lower states in our DFT code, 2 runs (248 atoms): 70 to 79 s each on one H100.", "HISS single point with a search for lower states in our DFT code (247 atoms): 81 s on one H200.", "TASK single point with a search for lower states in our DFT code, 2 runs (248 atoms): 18 to 22 s each on one H100.", "TASK single point with a search for lower states in our DFT code (247 atoms): 102 s on 32 vCPUs (AMD EPYC).", "r²SCAN relaxation in our DFT code (247 atoms): 26 s on one H100.", "HSE06 relaxation in our DFT code (494 atoms): 60 s on one H200."]}